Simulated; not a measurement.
{"formula": "Rb5PuO4", "space_group": "P-1", "property": "refractive index and optical absorption", "method": {"name": "r²SCAN+rVV10 by independent particles, moved to HSE06's gap, without excitons, local fields, phonons or spin–orbit coupling", "program": "dft", "known_error": "In our test on PbTe, whose gap spin–orbit coupling nearly closes, this method falsely made it a solar cell of 28% efficiency."}, "notes": ["In a magnet one shift for all transitions is crude, and those within an ion's own shell, which colour many such crystals, are missing. Local fields would lower the index and the absorption most for light polarised perpendicular to its layers. In our tests on four layered semiconductors, that index less the one within the layers was 0.2 to 0.6 too high, so a large birefringence may be half the real one, and a small one many times too small or of the wrong sign. With Pu, spin–orbit coupling could lower the edge by anything from almost nothing to about 1.2 eV, and no value from this spectrum is corrected for that. If p, d or f levels of Pu form a band edge, spin–orbit coupling mixes them, which can brighten a weak or forbidden transition, though not one that parity forbids, and can shrink the spread between polarisations. r²SCAN+rVV10 misplaces the f levels of Pu, so the transitions from or to them are unreliable.", "Spin–orbit coupling, which is left out, splits a partly filled f shell, and may change the gap and this spectrum markedly.", "The onsets share the error of HSE06's gap. We have no test on such magnets, and in our tests on four magnetic dioxides of actinides HSE06 missed the measured gap by 0.3 eV on average.", "The remaining notes are on the crystal's structure and ground state.", "A partly filled 5f shell has several states in r²SCAN, and a calculation can end in one that is up to 0.1 eV per atom above the lowest, with another gap and another ranking of the magnetic orders. An order of the 5f electrons can distort a crystal far more here than it really does: in our tests it strained a cubic one by 3.5%.", "r²SCAN puts the filled 5f levels of plutonium too high and the empty ones too low, so the real gap may be much wider than r²SCAN's, as it was by 1.5 to 2 eV in our tests of three dioxides.", "The ground state's two gaps alone don't show whether spin–orbit coupling has inverted the bands.", "With spin–orbit coupling a gap in r²SCAN+rVV10 is usually too narrow, unless the bands are inverted, so it needn't be nearer the real one than the gap without.", "r²SCAN+rVV10 can choose the wrong magnetic order, or give one to a crystal that really has none."], "caution": "Some of these results are doubtful; see the notes after them.", "structure": {"cell": {"a": 3.691, "b": 7.633, "c": 10.235, "alpha": 90.14, "beta": 96.28, "gamma": 90}, "sites": [["Rb", "1a", 0, 0, 0], ["Rb", "2i", 0.416, 0.2686, 0.7231], ["Rb", "2i", 0.416, 0.7293, 0.723], ["Pu", "1c", 0, 0.5, 0], ["O", "2i", 0.063, 0.5008, 0.2085], ["O", "2i", 0.5, 0.3003, 0.0001]], "relaxed_in": "r²SCAN+rVV10", "starting_structure": "a calculated one from the Alexandria database"}, "values": {"refractive_index_at_long_wavelengths": 2.73, "electronic_permittivity": 7.47, "refractive_index_at_589_nm": 1.1, "refractive_index_at_589_nm_by_polarisation": {"perpendicular to the ab plane": 0.82, "along b": 1.12, "along a": 1.32}, "birefringence_at_long_wavelengths": 0.655, "birefringence_at_589_nm": 0.499, "abbe_number": null, "onset_of_direct_absorption_at_1_per_μm_eV": 0.52, "onset_above_band_gap_eV": 0.3, "onset_of_direct_absorption_at_10_per_μm_eV": 0.87, "direct_absorption_at_589_nm_per_μm": 5.7, "efficiency_of_an_ideal_solar_cell_0.5_μm_thick_by_direct_absorption_percent": 1.9}, "ground_state": {"method": "r²SCAN+rVV10", "program": "dft", "energy_above_hull_meV_per_atom": 40, "magnetic_order": "antiferromagnetic"}, "notes_on_the_results": {"notes": ["Spin–orbit coupling takes much of r²SCAN+rVV10's gap, so this spectrum, which lacks it, may be far from the real one.", "Every transition is moved up by 0.23 eV, which makes the least direct gap 0.49 eV, as in HSE06. The band gap in HSE06 is 0.22 eV, and without phonons nothing is absorbed between the two.", "The transition across r²SCAN+rVV10's least direct gap is weak: its Kane energy 2|p|²/m is 0.15 eV, as a mean over polarisations. No transition at that point up to 3.0 eV higher has a mean Kane energy of 1 eV.", "Some polarisation reaches 1 per μm at 0.49 eV, and at 0.85 eV all of them do, a spread of 0.36 eV. The first polarisation lies perpendicular to the ab plane and the last along b, 90° apart.", "Up to 7 eV, the mean ε₂, smoothed by 0.1 eV, has peaks of 12 at 1.1 eV, 1.4 at 4.0 eV, 2.4 at 5.5 eV and 1.6 at 6.5 eV.", "Light of 589 nm lies above the direct gap, so the index there is the real part of a complex one, which we haven't tested and which can change fast with the wavelength. The mean index rises by 0.5744 from 656 to 486 nm, for an Abbe number of 0.2, which doesn't count, since the crystal absorbs at or near those wavelengths.", "Sunlight (AM1.5G) offers 69.0 mA/cm² above the band gap of 0.22 eV, of which a film 500 nm thick on a mirror, with no reflection at its front, absorbs 64.4 by direct transitions. With only the radiative loss of a perfect absorber with that gap, a film's efficiency would be 1.9%.", "Where absorption is strong near so narrow a direct gap, a small error in that gap changes the index greatly, even at long wavelengths. So the index, the permittivity and any birefringence may be far off.", "The remaining notes are on the crystal's structure and ground state.", "The crystal's structure is within 0.1 Å of space group P2/m.", "The crystal's relaxation began in space group C2/m with 10 atoms in the primitive cell, and didn't keep that symmetry.", "The ground state's moments on plutonium are the spins alone, without the orbital moments that spin–orbit coupling brings. The real moments on plutonium, and their order, may be quite different, or they may vanish."]}, "run_times": {"this_property": ["HSE06 single point with band energies, 3 runs (20 atoms, 12 k-points, bands at 7 k-points, spin-polarised): 7.5 to 10 min each on 16 vCPUs, summing to 28 min.", "PBEsol+U single point, 2 runs (20 atoms, 4 k-points, spin-polarised): 6 to 10 s each on 4 vCPUs (AMD EPYC).", "PBEsol+U search for the lowest filling of the orbitals (20 atoms, 4 k-points, spin-polarised, light settings): 28 s on 4 vCPUs (AMD EPYC).", "r²SCAN+rVV10 single point with independent-particle optics, 2 runs (20 atoms, 72 k-points, spin-polarised): 92 s (1 k-point for the optics, 50 empty bands) and 48 min (126 empty bands, k·p interpolation between the k-points) on 16 vCPUs.", "Together these used 21 vCPU-hours."]}}